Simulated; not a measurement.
{"formula": "Ti11Co4Pt9", "space_group": "P2/m", "property": "relaxed structure and formation energy", "method": {"name": "r²SCAN", "program": "dft", "known_error": "On magnetic metals in our tests, it missed measured formation enthalpies by 0.08 eV per atom and volumes by 2% on average. Its competing phases and elements may have used any of our builds. Put on one zero, their energies agreed within 0.13 meV per atom in nine of ten, but about one magnetic run in fifty ended in another state."}, "notes": ["A learned potential took the relaxation's first steps, and DFT finished it. No distortion of lower symmetry was looked for, except any that an order of spins or orbitals brings, so the crystal may be unstable against one.", "The values with spin–orbit coupling rest on a further run, with no atom moved and the spins started along c. All the others leave it out.", "The hull is built from a list of measured and predicted phases of these elements, in the same method. Most of those were relaxed by a learned potential and then loosely by DFT, which in a few left the potential's cell as it was.", "In our tests the cohesive energies of 22 transition metals missed by 0.4 eV per atom on average, and a compound carries its elements' errors in proportion.", "The states at the Fermi level are averaged over about 0.1 eV.", "A label such as Ti1 counts that element's sites, in the structure's order.", "The formation energy is relative to ω-Ti (lower in r²SCAN than its usual form), ferromagnetic fcc Co (lower in r²SCAN than its usual form) and fcc Pt.", "r²SCAN puts the magnetic metals Cr, Fe and Co too low in energy beside many of their compounds, so one that has been made can seem unstable, most of all where that element is among its competing phases. In our tests, the formation energies of CoSb, Co₂P, Zr₂Co, HfCo₂, FeGe, FeSi and Cr₃Si lay about 0.1 to 0.2 eV per atom above measured ones, but those of Pt's alloys with Cr or Fe (CrPt₃, FePt, FePt₃ and Fe₃Pt) lay about as far below.", "r²SCAN can give a metal moments that are too large, or that the real one lacks, and can choose the wrong order."], "caution": "Some of these results are doubtful; see the notes after them.", "structure": {"cell": {"a": 11.396, "b": 2.843, "c": 11.492, "beta": 110.47}, "sites": [["Ti", "1a", 0, 0, 0], ["Ti", "2m", 0.072, 0, 0.4214], ["Ti", "2m", 0.1588, 0, 0.8538], ["Ti", "2m", 0.3072, 0, 0.3114], ["Ti", "2m", 0.3692, 0, 0.6334], ["Ti", "2m", 0.4152, 0, 0.0727], ["Co", "2n", 0.2496, 0.5, 0.4566], ["Co", "2n", 0.4531, 0.5, 0.2522], ["Pt", "1h", 0.5, 0.5, 0.5], ["Pt", "2n", 0.0661, 0.5, 0.225], ["Pt", "2n", 0.1499, 0.5, 0.6405], ["Pt", "2n", 0.2203, 0.5, 0.0814], ["Pt", "2n", 0.3669, 0.5, 0.8493]], "relaxed_in": "r²SCAN", "before_relaxation": {"source": "a calculated one from the Alexandria database", "space_group": "Cmmm", "cell": {"a": 12.98, "b": 19.317, "c": 2.828}, "sites": [["Ti", "2a", 0, 0, 0], ["Ti", "4g", 0.3071, 0, 0], ["Ti", "4i", 0, 0.1583, 0], ["Ti", "4i", 0, 0.3705, 0], ["Ti", "8p", 0.2419, 0.1729, 0], ["Co", "8q", 0.1493, 0.3997, 0.5], ["Pt", "2c", 0.5, 0, 0.5], ["Pt", "8q", 0.107, 0.2608, 0.5], ["Pt", "8q", 0.1447, 0.0736, 0.5]]}}, "values": {"formation_energy_eV_per_atom": -0.804, "energy_above_hull_meV_per_atom": 18, "cohesive_energy_eV_per_atom": 5.87, "band_gap_eV": 0.0, "states_at_fermi_level_per_eV_per_atom": 0.59, "unenhanced_sommerfeld_coefficient_mJ_per_K2_per_mol_of_atoms": 1.4, "density_g_per_cm3": 11.99, "volume_Å3_per_atom": 14.53, "magnetic_order": "ferrimagnetic", "kind_of_order_is_decided_in_this_method": false, "net_moment_μB_per_formula_unit": 2.26, "formation_energy_with_spin_orbit_eV_per_atom": -0.799, "band_gap_with_spin_orbit_eV": 0.0, "states_at_fermi_level_with_spin_orbit_per_eV_per_atom": 0.58, "dimensions_of_bonding": 3, "is_polar": false, "nearest_neighbours_Å": {"Ti–Co": 2.39, "Ti–Pt": 2.65, "Co–Pt": 2.69}, "neighbours": {"Ti1": "8 Pt (4 at 2.75 and 4 at 2.81 Å) and 4 Ti (2 at 2.84 and 2 at 2.87 Å) [cuboctahedron]", "Ti2": "2 Co at 2.39 Å (73° apart), 6 Pt (2 at 2.65, 2 at 2.75 and 2 at 2.77 Å) and 6 Ti (3 at 2.83 to 2.84 and 3 at 3.33 to 3.41 Å)", "Ti3": "8 Pt at 2.78 to 2.84 Å and 5 Ti at 2.84 to 3.33 Å", "Ti4 and Ti5": "4 Co at 2.45 to 2.46 Å, 2 Ti at 2.84 Å and 6 Pt at 2.86 to 2.94 Å", "Ti6": "2 Co at 2.42 Å (72° apart), 6 Pt (2 at 2.67, 2 at 2.73 and 2 at 2.82 Å) and 4 Ti (2 at 2.84, 1 at 2.96 and 1 at 3.12 Å)", "Co1 and Co2": "6 Ti at 2.39 to 2.46 Å, 3 Pt at 2.69 to 2.75 Å and 2 Co at 2.84 Å", "Pt1": "4 Co (2 at 2.71 and 2 at 2.72 Å), 2 Pt at 2.84 Å and 8 Ti (4 at 2.86 and 4 at 2.87 Å)", "Pt2, Pt3 and Pt5": "8 Ti at 2.65 to 2.94 Å, 1 Co at 2.69 to 2.75 Å and 3 Pt at 2.78 to 2.84 Å", "Pt4": "8 Ti at 2.67 to 2.86 Å, 1 Co at 2.69 Å and 3 Pt (1 at 2.80 and 2 at 2.84 Å) [anticuboctahedron]"}, "lowest_mixture_of_other_formulas": [{"formula": "TiPt", "space_group": "P2_1/m", "share_of_atoms": 0.75, "formation_energy_eV_per_atom": -1.005, "structure_is_by_analogy": true}, {"formula": "TiCo", "space_group": "Pm-3m", "share_of_atoms": 0.167, "formation_energy_eV_per_atom": -0.408, "structure_is_from": "the Materials Project"}, {"formula": "Co", "share_of_atoms": 0.083}], "energy_above_that_mixture_meV_per_atom": 18}, "notes_on_the_results": {"notes": ["The crystal's relaxation began in space group Cmmm with 24 atoms in the primitive cell, and didn't keep that symmetry.", "Another structure of this formula, one from Alexandria in space group Cmmm, is level with the crystal, and has nearly the same volume.", "The magnetic order is undecided, since the lowest states are too close to rank with confidence."]}, "run_times": {"relaxation_and_ground_state": ["The learned potential PET-OMat, first guess at the structure, which DFT may not use (24 atoms): 8 s on 4 vCPUs (Intel Xeon).", "r²SCAN single point, 2 runs (24 atoms): 43 s (108 k-points, light settings) and 59 s (32 k-points, spin-polarised) on 4 vCPUs (Intel Xeon).", "r²SCAN single point, 52 runs (spin-polarised): from 11 s (24 atoms, 96 k-points, light settings) to 2.9 min (24 atoms, 108 k-points, light settings) on 16 vCPUs, summing to 54 min.", "r²SCAN relaxation, 4 runs (24 atoms, spin-polarised): from 59 s (264 k-points, 4 steps) to 4.3 min (264 k-points, 8 steps) on 16 vCPUs (AMD EPYC), summing to 9.9 min.", "r²SCAN single point with band energies (24 atoms, 264 k-points, bands at 205 k-points, spin-polarised): 3.6 min on 16 vCPUs (AMD EPYC).", "r²SCAN single point with density of states (24 atoms, 72 k-points, 576-point k-mesh for the density of states, spin-polarised): 91 s on 16 vCPUs (AMD EPYC).", "r²SCAN+SOC single point with density of states (24 atoms, 72 k-points, 576-point k-mesh for the density of states): 4.9 min on 16 vCPUs (AMD EPYC).", "Together these used 20 vCPU-hours."]}}